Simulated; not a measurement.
{"property": "adsorption energy", "adsorbate": "AlMe2(OiPr)", "adsorbate_name": "isopropoxodimethylaluminium", "adsorbate_formula": "C5H13AlO", "surface": "bare Pt(111)", "series": ["Adsorption of compounds of Al on bare Pt(111), changing the ligands", "Adsorption of AlMe2(OiPr) on the close-packed faces of bare metals, changing the metal"], "definition": "The energy of the slab with one adsorbate, less those of the relaxed clean slab and the free adsorbate, so that a negative one means binding. It has no zero-point, thermal or spin–orbit term.", "method": "Plane-wave PAW DFT, with a dipole correction and Gaussian smearing of 0.2 eV, extrapolated to none. r²SCAN+rVV10 relaxed the slabs at a cutoff of 570 eV with a Γ-centred 3×3 mesh. rev-vdW-DF2 and vdW-DF2 each relaxed the lowest structure and its references again, with no search of its own (so a looser form may be lower in it) and with the slab scaled to its own lattice, at 510 eV (570 for vdW-DF2). The free adsorbate is in a box, at Γ with 0.01 eV of smearing, relaxed from a conformer that the learned potential OrbMol chose. The DFT code's cutoffs are the middle of a smooth edge, and its single points have its search for lower electronic states. The slab's runs have no spin.", "slab": "The slab was cut from the bulk crystal, with 4 atomic layers. The lowest 2 are held at the bulk's places. Its cell has 64 Pt, and one adsorbate on one side, which is 0.94 per nm².", "search": "The learned potential PET-MAD with D3 and another learned potential proposed poses from 240 starts and 48 further moves. DFT took a few steps in 10 trials, and went on to relax 4. The search was for the whole molecule, and didn't look for its reactions, whose products may lie much lower. Starts were put in contact, so a barrier may lie between the gas and a structure here.", "known_errors": "Against 16 measured energies of NH₃ and small organic molecules on Cu, Ag, Au and Pt, r²SCAN+rVV10 failed our check. It missed them by 0.22 eV on average (31% of their mean), always binding too strongly, and changes between like cases by 0.22 eV (42%). The other methods' errors in the energies were 11% in rev-vdW-DF2, 34% in vdW-DF2 and 55% in RPBE (4 cases). None of those adsorbates had Al. Against the RPA on its own structures, on Cu, Ru, Mo and TiN, r²SCAN+rVV10 bound molecules more strongly by 0.42 eV on average (44%, in 38 cases), and atoms and radicals by 0.45 eV (12%, in 17). rev-vdW-DF2 did so by 21% and 13%. In 70 random cases, two searches that were at least as thorough as this one differed by over 0.05 eV in five (by up to 1.2 eV, or about 50%), and in a sixth only one of them found a minimum with the molecule whole. So a lower structure is missed in a few per cent or more. In 25 cases, 1.3 to 2 times the area moved the energy by 0.02 eV on average (1%), and 0.19 at most. On ten metallic faces two more held layers moved CO's and O's energies by 0.06 eV on average (2%), and by 0.13 at most.", "notes": ["The energies here count from the unsheared slab, with the crystal's own stacking.", "The energies count from a single molecule, but its vapour can be largely dimers or larger clusters, from which it would bind less strongly."], "doubts": ["Some of these results are doubtful; see the notes after them."], "adsorption_energy_eV": {"r²SCAN+rVV10": -3.06, "rev-vdW-DF2": null, "vdW-DF2": null}, "why_null": {"rev-vdW-DF2": "It didn't keep this form in that functional. It is split into C4H10AlO (bonded to the surface's Pt) and CH3 (bonded to the surface's Pt). Within the adsorbate 1 Al–C bond opened.", "vdW-DF2": "It didn't keep this form in that functional. It is split into C3H7AlO (bonded to the surface's Pt) and 2 × CH3 (bonded to the surface's Pt). Within the adsorbate 2 Al–C bonds opened."}, "in_r²SCAN+rVV10": {"geometry": {"about": "A bond here is a distance within 0.4 Å of the sum of two covalent radii, or 0.3 Å with H.", "binding": "Its Al is bonded to 3 Pt of the surface; 2 of its C are each bonded to 1 Pt of the surface.", "bonds_to_the_surface": {"adsorbate Al (which had bonds to 2 C and 1 O) to surface Pt": {"ang": [2.37, 2.49, 2.51], "bond_index_ICOBI": [0.48, 0.3, 0.3]}, "adsorbate C (which had bonds to 1 Al and 3 H) to surface Pt": {"ang": [2.12, 2.12], "bond_index_ICOBI": [0.56, 0.56]}}, "height_of_its_lowest_Al_over_the_outermost_Pt_ang": 1.89, "its_most_changed_bonds_free_and_adsorbed_ang": {"Al–C": [[1.94, 2.367], [1.949, 2.351]], "C–O": [[1.416, 1.431]], "C–H": [[1.094, 1.109], [1.094, 1.106], [1.094, 1.089], [1.091, 1.096]]}, "angles_free_and_adsorbed_deg": {"at its bonded Al": [[116.4, 118.4, 125.2], [96.1, 97.6, 102.2]]}, "largest_move_in_the_slab_but_for_H_ang": {"Pt": 0.28}, "shortest_distance_to_its_periodic_images_ang": 4.21}, "parts_of_the_energy_eV": {"straining_the_slab": 0.45, "straining_the_adsorbate": 4.3, "between_its_periodic_images_without_the_slab": -0.02, "joining_the_two_in_those_shapes": -7.79}, "rVV10's_term_within_the_whole_eV": -0.75, "bader_charges_e": {"net_on_the_adsorbate's_atoms": 1.19, "at_its_closest_bonds_before_and_after": {"adsorbate Al (which had bonds to 2 C and 1 O)": [2.4, 2.42], "adsorbate C (which had bonds to 1 Al and 3 H)": [-0.75, -0.26], "surface Pt": [-0.05, -0.52]}}, "dipole_of_the_free_adsorbate_debye": 0.88, "work_function_clean_and_covered_eV": [5.82, 4.97], "d_band_centre_of_the_clean_site_from_the_fermi_level_eV": {"Pt": -2.36}, "other_relaxed_structures": [{"binding": "Its Al is bonded to 3 Pt of the surface; 2 of its C are each bonded to 1 Pt of the surface.", "closest_bonds": ["adsorbate Al (which had bonds to 2 C and 1 O) to surface Pt, 2.38 Å", "adsorbate Al (which had bonds to 2 C and 1 O) to surface Pt, 2.48 Å"], "energy_from_the_same_zero_eV": -3.03}, {"binding": "Its Al is bonded to 2 Pt of the surface; 1 of its C is bonded to 1 Pt of the surface; its O is bonded to 1 Pt of the surface.", "closest_bonds": ["adsorbate Al (which had bonds to 2 C and 1 O) to surface Pt, 2.41 Å", "adsorbate C (which had bonds to 1 Al and 3 H) to surface Pt, 2.10 Å"], "energy_from_the_same_zero_eV": -2.9}], "structure": {"about": "In Å, from the slab's nearest atom, with z along the outward normal.", "cell_ang": [[11.102, 0.0, 0.0], [-5.551, 9.615, 0.0], [0.0, 0.0, 31.0]], "adsorbate": ["Al -1.76 0.63 1.66", "C -1.35 2.92 2.08", "H -1.78 2.27 2.86", "H -1.92 3.84 2.19", "H -0.30 3.10 2.33", "C 0.44 -0.10 2.07", "H 1.52 0.06 2.11", "H 0.20 -1.08 2.47", "H 0.05 0.67 2.76", "C -4.83 -0.01 3.40", "C -3.54 -0.79 3.29", "C -3.27 -1.65 4.51", "O -2.44 0.11 3.12", "H -5.69 -0.68 3.51", "H -5.00 0.59 2.49", "H -4.80 0.67 4.26", "H -3.61 -1.45 2.40", "H -2.33 -2.20 4.39", "H -3.19 -1.03 5.40", "H -4.07 -2.37 4.65"], "nearest_atoms_of_the_slab": ["Pt 0.00 0.00 0.00", "Pt -1.45 2.49 0.01", "Pt -2.93 -0.02 -0.31", "Pt 2.75 0.03 -0.28", "Pt -2.86 4.85 -0.28", "Pt -5.64 0.03 -0.27", "Pt -4.24 -2.39 -0.26", "Pt 1.37 2.46 -0.27", "Pt -0.05 4.86 -0.27", "Pt 1.33 -2.40 -0.27", "Pt -4.26 2.44 -0.25", "Pt -1.47 -2.40 -0.25", "Pt -7.00 2.44 -0.26"]}}, "orbital_levels_from_the_vacuum_eV": {"about": "An empty level within 1.2 eV of the vacuum is left out.", "r²SCAN+rVV10": {"free_adsorbate": {"highest_filled": -6.43}}}, "notes_on_the_results": {"doubts": ["It counts as whole, but has 2 Al–C bonds stretched by over 18%, and so has gone part of the way to a reaction."]}, "runs_below": "They are those on the slab with its adsorbate, and any that ran out of memory. The references' had like inputs, and are left out with their warnings. The first steps were stopped after six on purpose, which the DFT code can call a failure.", "run_times": ["run in the DFT code that needed more memory: 39 s on 8 vCPUs (AMD EPYC).", "relaxations with a learned potential, and not DFT (84 atoms): 50 s on one shared H100.", "search for poses with the learned potential PET-MAD-S 1.6.0 and D3 (84 atoms): 1,577 s on 16 vCPUs (AMD EPYC).", "r²SCAN+rVV10 first steps from several poses in the DFT code, 3 runs (84 atoms): 1,200 to 2,595 s each on 8 vCPUs (AMD EPYC, Intel Xeon).", "r²SCAN+rVV10 relaxation, 4 runs (84 atoms): 197 to 1,799 s each on 8 vCPUs (AMD EPYC).", "r²SCAN+rVV10 single point, 3 runs (84 atoms): 401 to 841 s each on 16 vCPUs (AMD EPYC, Intel Xeon).", "rev-vdW-DF2 relaxation (84 atoms): 711 s on 8 vCPUs (AMD EPYC).", "rev-vdW-DF2 single point (84 atoms): 115 s on 16 vCPUs (Intel Xeon).", "vdW-DF2 relaxation (84 atoms): 1,422 s on 8 vCPUs (AMD EPYC).", "vdW-DF2 single point (84 atoms): 271 s on 16 vCPUs (Intel Xeon)."]}